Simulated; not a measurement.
{"formula": "RbYMgTe3", "space_group": "Cmcm", "property": "spin–orbit splittings at the band edges", "method": {"name": "r²SCAN with spin–orbit coupling", "program": "dft", "known_error": "In our tests on 11 semiconductors with no atom heavier than tellurium, r²SCAN's split-off energies were typically 5% under the measured ones (in Carrier and Wei, arXiv:cond-mat/0403409), while its gaps are usually too narrow, and its spin splittings have had only one test against measurement (Sakano et al., arXiv:1205.3005)."}, "notes": ["The bands, and so the gap, were made self-consistent with spin–orbit coupling, with no atom moved.", "The crystal has an inversion, which with time reversal keeps every level twofold, so no band's spins are split.", "Coordinates of k are in the reciprocal axes of the conventional cell.", "The remaining notes are on the crystal's structure and ground state.", "The gap in r²SCAN+rVV10 is typically 20 to 30% too narrow, by our tests.", "With spin–orbit coupling a gap in r²SCAN+rVV10 is usually too narrow, so it needn't be nearer the real one than the gap without."], "caution": "Some of these results are doubtful; see the notes after them.", "structure": {"cell": {"a": 4.492, "b": 15.985, "c": 11.787}, "sites": [["Rb", "4c", 0, 0.2526, 0.25], ["Y", "4a", 0, 0, 0], ["Mg", "4c", 0, 0.5376, 0.25], ["Te", "4c", 0, 0.933, 0.25], ["Te", "8f", 0, 0.3713, 0.5525]], "relaxed_in": "r²SCAN+rVV10", "starting_structure": "a calculated one from the Alexandria database"}, "values": {"r²SCAN_gap_without_the_coupling_eV": 2.04, "r²SCAN_gap_with_the_coupling_eV": 1.8, "valence_top_at": "Γ", "conduction_bottom_at": "zone-boundary point k = (0, 1, 0)", "valence_spin_splitting_meV": 0, "valence_spin_splitting_coefficient_α_eV_Å": 0, "conduction_spin_splitting_meV": 0, "conduction_spin_splitting_coefficient_α_eV_Å": 0}, "ground_state": {"method": "r²SCAN+rVV10", "program": "dft", "energy_above_hull_meV_per_atom": 9, "magnetic_order": "none"}, "notes_on_the_results": {"notes": ["Without the coupling, the valence edge at Γ has three levels within 165 meV. With it, the second pair of levels there lies 109 meV lower than the first, and the third 245 meV lower. The closest fit to one threefold level has a split-off energy of 153 meV. That doesn't count as a value, since without the coupling another level lies only 54 meV beyond them, and may be among those pairs.", "Without the coupling, the conduction edge isn't a threefold level that lies clear of the other bands, so it gets no split-off energy."]}, "run_times": {"this_property": ["r²SCAN single point, 2 runs (12 atoms): 16 s (24 k-points) and 28 s (120 k-points) on 4 vCPUs (Intel Xeon).", "r²SCAN single point with band energies (12 atoms, 24 k-points, bands at 49 k-points): 10 s on 16 vCPUs (Intel Xeon).", "r²SCAN single point with band energies (12 atoms, 24 k-points, bands at 8 k-points): 17 s on 4 vCPUs (Intel Xeon).", "r²SCAN+SOC single point with band energies (12 atoms, 24 k-points, with a search for the band edges over many further k-points): 20 s on 16 vCPUs (Intel Xeon).", "Together these used 12 vCPU-minutes."]}}